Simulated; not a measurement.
{"formula": "TbErSe2Br2", "space_group": "Pmm2", "property": "refractive index and optical absorption", "method": {"name": "r²SCAN+rVV10 by independent particles, moved to HSE06's gap, without excitons, local fields, phonons or spin–orbit coupling", "program": "our DFT code", "known_error": "We have no test with 4f electrons held in the core, and in our tests on 54 other crystals with direct gaps over 1.2 eV, it missed the refractive index measured below the gap by 3% on average."}, "notes": ["Local fields would lower the index and the absorption most for light polarised perpendicular to its layers. In our tests on four layered semiconductors, that index less the one within the layers was 0.2 to 0.6 too high, so a large birefringence may be half the real one, and a small one many times too small or of the wrong sign. The 4f electrons of Tb and Er are held in the core, so every transition from or to them is missing, and the real crystal can absorb light below these onsets.", "The onsets share the error of HSE06's gap. In our tests on six semiconductors with 4f electrons in the core, HSE06's gap was narrower than the measured one, mostly an edge of absorption, by 0.35 eV on average and by up to 0.6.", "The remaining notes are on the crystal's structure and ground state.", "Tb and Er are calculated as trivalent, with their 4f electrons held in the core, so those moments and levels are left out. Their PAW files are pslibrary's, regenerated with an added f projector that was set by agreement with VASP.", "The gap in r²SCAN+rVV10 is usually too narrow, but the 4f levels that are left out, above all Pr's and Tb's, can really lie inside a wide gap, and make the real one narrower still."], "values": {"refractive_index_at_long_wavelengths": 2.23, "electronic_permittivity": 4.96, "refractive_index_at_589_nm": 2.34, "refractive_index_at_589_nm_by_polarisation": {"along a": 2.33, "along b": 2.47, "along c": 2.22}, "birefringence_at_long_wavelengths": 0.188, "birefringence_at_589_nm": 0.257, "abbe_number": 14, "onset_of_direct_absorption_at_1_per_μm_eV": 3.79, "onset_above_band_gap_eV": 0.64, "onset_of_direct_absorption_at_10_per_μm_eV": 3.9, "direct_absorption_at_589_nm_per_μm": 0, "efficiency_of_an_ideal_solar_cell_0.5_μm_thick_by_direct_absorption_percent": 0.6}, "structure": {"cell": {"a": 4.084, "b": 5.602, "c": 7.931}, "sites": [["Tb", "1a", 0, 0, 0], ["Er", "1d", 0.5, 0.5, 0.2892], ["Se", "1b", 0, 0.5, 0.0418], ["Se", "1c", 0.5, 0, 0.2537], ["Br", "1b", 0, 0.5, 0.5271], ["Br", "1c", 0.5, 0, 0.7563]], "relaxed_in": "r²SCAN+rVV10", "starting_structure": "a calculated one from the Open Quantum Materials Database"}, "ground_state": {"method": "r²SCAN+rVV10", "program": "our DFT code", "energy_above_hull_meV_per_atom": 6, "magnetic_order_without_4f_moments": "none"}, "notes_on_the_results": {"notes": ["Every transition is moved up by 0.50 eV, which makes the least direct gap 3.15 eV, as in HSE06. That is also its band gap.", "The transition across r²SCAN+rVV10's least direct gap, at Γ, is forbidden or nearly so: its Kane energy 2|p|²/m is under 0.01 eV. The first transition at that point whose mean Kane energy is 1 eV or more lies 0.74 eV higher.", "Direct absorption that is under 1 per μm, but can still matter in a thick piece, begins at the least direct gap of 3.15 eV.", "The polarisations' onsets lie close together: their spread, from where one reaches 1 per μm to where all do, is 0.07 eV.", "Up to 10 eV, the mean ε₂, smoothed by 0.1 eV, has peaks of 7.0 at 4.3 eV and 6.7 at 7.8 eV.", "Sunlight (AM1.5G) offers 1.2 mA/cm² above the band gap of 3.15 eV, of which a film 500 nm thick on a mirror, with no reflection at its front, absorbs 0.2. With only the radiative loss of a perfect absorber with that gap, a film's efficiency would be 0.6%."]}, "run_times": {"this_property": ["Our DFT code, HSE06 single point (6 atoms, 64 k-points): 29 s on 16 vCPUs (Intel Xeon).", "Our DFT code, r²SCAN+rVV10 single point with independent-particle optics (6 atoms, 96 k-points, 48-point k-mesh for the optics, 77 bands, k·p interpolation between the k-points): 52 s on 4 vCPUs (Intel Xeon).", "Our DFT code, r²SCAN+rVV10 single point with independent-particle optics (6 atoms, 96 k-points, 1 k-point for the optics, 24 empty bands): 25 s on 4 vCPUs (Intel Xeon).", "Together these used 13 vCPU-minutes."]}}